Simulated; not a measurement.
{"material": "amorphous SiO₂/largely crystalline HfO₂ with an oxide layer of In", "family": "dipole layers between amorphous silica and largely crystalline hafnia", "design": {"dopant": "In", "codopant": null, "share": 50}, "added_cations_1e14_per_cm2": {"In": 7.26}, "method": "Learned potentials made this structure. NEP89 quenched the two films, and PET-MAD relaxed them, and then, with every mass set to 25 u, melted the middle of the stack at 5000 K, held it at 3200 K for 4.5 ps, cooled it to 1400 K in 9 ps and then to 100 K, and relaxed it. r²SCAN at 500 eV (PAW, Γ point, dipole correction) then relaxed it for up to 12 steps, towards 0.12 eV/Å. Atoms tagged 0 stayed where the potentials put them, and those tagged 2 moved as one body. The undoped stacks' and crystalline oxides' values were calculated beforehand in the DFT code, with the same PAW files. A threshold shift is the vacuum step of a blank, which is the same stack with a layer of HfO₂, less this stack's.", "check_against_measurements": "This method missed its check: for six elements, differences between mean shifts were 0.32 V off, where 0.25 was allowed and predicting no change gives 0.44. That supports a large change's direction, and not its size. The other quantities are unchecked. No measured shift was compared for In.", "limits": "There is no silicon channel, gate metal or fixed charge, and the layer was put at the interface by hand. The potentials have no explicit long-range electrostatics. PET-MAD's energies favour large dipoles more than r²SCAN's do, so it probably exaggerates differences between layers. The slab's free faces can set its gap. The melt's height is fixed by an assumed volume for each oxide, which the added thickness mostly repeats.", "note": "This is one small glass. Its step scatters from glass to glass by 0.6 to 1.2 V, depending on the layer, so only the mean of many is a prediction. A state's shares are as the DFT code divides it among the atoms, and another division would give other shares.", "zero_of_the_shifts": "The blank only adds HfO₂ to HfO₂, which should shift nothing, yet its vacuum step lies 0.26 ± 0.05 V from that of the stack with no layer, for an unknown cause. So the zero of these shifts is unsure by about that much, and those from the blank were mostly more negative than the measured ones. This layer's mean shift is negative from the blank and positive from the stack with no layer, so the calculation doesn't show which way it moves a threshold.", "threshold_shift_of_all_cells_V": {"mean": -0.026, "standard_error": 0.066, "cells": 124, "mean_from_the_stack_with_no_layer": 0.25}, "r2SCAN": {"vacuum_step_hafnia_less_silica_eV": -0.197, "slab_gap_eV": 2.059, "highest_filled_state_shares": {"O": 0.96, "Si": 0.0, "Hf": 0.04, "In": 0.0}, "lowest_empty_state_shares": {"O": 0.53, "Si": 0.05, "Hf": 0.02, "In": 0.4}, "threshold_shift_V": -1.664, "largest_force_left_eV_per_angstrom": 0.101, "dopants": {"In": {"effective_coordination_number": 4.46, "oxygen_bond_angstrom": 2.101, "share_of_its_oxygens_on_Si": 0.5, "share_of_its_oxygens_on_Hf": 0.57}}, "Si_O_Si_bridges": 38, "oxygens_on_one_Si": 20, "O_O_bonds": 0}, "structure_from_the_learned_potentials": {"cell_angstrom": [10.5, 10.5, 29.0], "elements": "O O O O Si O Si O O O O O Si O O Si Si Si O Si Si O O O Si O Si O O Si O O O Si O O O O O Si Si O O Si O O O O O Si Si O O O O O O Si Si O Si O O O Si Si O O Si O O Si O Hf Hf O O O O O O O O O O O O Hf O O Hf Hf O O O Hf Hf O O Hf O Hf Hf O Hf Hf Hf Hf O O Hf O Hf O O O O O O O O O O Hf O O O O Hf Hf Hf Hf O O O O Hf O Hf O O Hf O O O O O O O O In O In In In O O In O In O In O In", "tags": "01001111001000010100011011110001001000001110110010001011111100011010110121211222221112211222122211121112112111222212111121112122211212222221211111111111111111111111", "positions_angstrom": [[7.958, 3.794, 7.741], [6.209, 8.527, 10.09], [5.118, 6.359, 5.441], [9.864, 5.05, 6.19], [2.872, 9.693, 9.677], [0.7, 2.842, 9.725], [3.181, 4.908, 10.8], [6.13, 0.888, 12.584], [9.252, 0.925, 7.893], [0.346, 1.408, 5.76], [2.674, 4.17, 12.205], [6.62, 9.999, 7.755], [1.799, 3.466, 8.704], [5.679, 4.941, 7.53], [5.818, 0.955, 5.582], [0.833, 10.479, 14.766], [1.825, 1.175, 6.437], [7.54, 0.381, 11.913], [1.164, 7.209, 6.648], [4.845, 2.131, 6.133], [5.746, 4.946, 5.897], [6.677, 4.004, 9.821], [8.996, 3.806, 11.075], [1.703, 10.051, 6.443], [5.865, 9.217, 16.097], [4.589, 5.583, 10.86], [9.835, 6.335, 16.204], [7.13, 5.378, 12.186], [5.318, 7.782, 7.771], [0.31, 5.913, 7.222], [3.46, 8.271, 6.096], [0.085, 9.16, 14.276], [8.858, 8.914, 8.922], [5.643, 9.071, 8.704], [2.598, 8.667, 10.975], [2.117, 8.838, 8.522], [7.311, 4.863, 5.433], [4.976, 3.59, 5.381], [1.847, 2.175, 7.725], [2.095, 8.552, 6.923], [9.313, 7.424, 9.522], [8.81, 6.768, 14.934], [7.687, 0.44, 10.26], [9.296, 1.217, 6.263], [2.113, 0.168, 13.647], [3.115, 3.814, 9.566], [4.357, 10.012, 9.022], [9.771, 6.56, 8.248], [8.208, 6.347, 10.159], [6.4, 3.652, 8.214], [5.002, 7.804, 6.171], [8.697, 2.614, 5.687], [0.02, 7.671, 10.628], [8.28, 0.032, 5.714], [10.23, 0.296, 10.14], [0.535, 2.021, 11.989], [2.02, 6.026, 10.451], [8.897, 0.02, 9.228], [9.52, 2.815, 12.276], [1.592, 10.254, 16.209], [6.719, 10.214, 6.118], [3.318, 1.574, 5.859], [5.481, 2.404, 7.643], [2.267, 0.638, 10.254], [0.821, 1.408, 10.443], [8.514, 4.124, 6.245], [6.024, 7.706, 15.635], [6.064, 8.851, 5.493], [7.767, 4.839, 10.745], [7.924, 9.423, 12.512], [1.253, 4.799, 7.955], [1.526, 7.367, 11.188], [6.323, 2.453, 21.795], [2.016, 8.322, 16.94], [7.788, 2.45, 23.188], [3.048, 4.287, 18.329], [0.301, 7.546, 16.603], [1.07, 5.953, 21.798], [1.071, 9.458, 21.795], [1.073, 2.456, 21.805], [9.046, 9.466, 21.598], [3.834, 7.707, 23.554], [9.852, 9.874, 17.75], [10.302, 1.22, 14.885], [7.433, 9.726, 15.792], [6.64, 4.199, 23.617], [3.798, 9.467, 21.599], [5.641, 1.291, 14.481], [4.97, 0.713, 19.92], [3.833, 4.205, 23.565], [5.21, 7.701, 22.089], [7.793, 5.95, 23.187], [1.688, 7.143, 12.81], [1.396, 7.706, 23.607], [9.049, 2.454, 21.606], [5.204, 0.703, 22.087], [8.935, 2.535, 19.506], [3.242, 5.131, 15.436], [10.329, 7.681, 19.925], [10.454, 0.706, 22.09], [3.35, 7.031, 17.752], [10.288, 3.101, 15.687], [4.153, 5.803, 19.244], [6.646, 7.701, 23.613], [4.672, 6.375, 16.11], [8.949, 9.415, 19.494], [7.793, 9.455, 23.184], [4.087, 2.501, 19.357], [10.343, 0.755, 19.932], [7.818, 7.786, 19.358], [2.543, 5.953, 23.184], [6.32, 9.452, 21.799], [2.541, 2.454, 23.192], [9.08, 4.205, 23.561], [2.387, 1.616, 19.218], [1.389, 0.703, 23.616], [5.954, 4.919, 15.249], [8.454, 3.928, 15.858], [1.57, 3.369, 14.587], [9.945, 4.255, 19.942], [9.08, 0.703, 23.562], [1.449, 2.403, 16.87], [5.026, 4.176, 20.046], [9.054, 6.232, 19.492], [6.637, 0.703, 23.613], [4.698, 2.557, 17.358], [3.831, 0.706, 23.561], [1.392, 4.207, 23.619], [10.458, 7.706, 22.085], [0.978, 0.784, 18.14], [4.23, 9.458, 19.31], [10.457, 4.203, 22.093], [2.354, 9.533, 18.573], [9.047, 5.956, 21.601], [9.085, 7.707, 23.554], [3.8, 5.951, 21.601], [2.542, 9.458, 23.182], [3.798, 2.458, 21.607], [5.205, 4.2, 22.092], [6.891, 1.84, 15.875], [6.322, 5.949, 21.802], [3.094, 3.384, 16.448], [4.833, 7.679, 19.961], [4.033, 2.375, 14.538], [4.912, 10.064, 15.045], [4.927, 7.846, 13.076], [7.425, 3.463, 18.814], [9.097, 5.884, 17.542], [5.504, 5.593, 17.778], [0.327, 5.2, 15.583], [8.61, 8.767, 14.31], [9.587, 3.746, 13.577], [7.76, 5.009, 14.209], [5.775, 7.097, 11.451], [3.272, 8.822, 13.53], [5.297, 9.463, 17.581], [8.557, 1.552, 12.456], [1.799, 5.382, 13.969], [3.107, 7.845, 15.343], [2.446, 2.254, 13.16], [9.687, 2.114, 17.582], [8.196, 0.685, 17.073], [7.817, 0.58, 19.131], [6.616, 3.809, 16.991]]}, "structure_after_r2SCAN": {"cell_angstrom": [10.5, 10.5, 29.0], "elements": "O O O O Si O Si O O O O O Si O O Si Si Si O Si Si O O O Si O Si O O Si O O O Si O O O O O Si Si O O Si O O O O O Si Si O O O O O O Si Si O Si O O O Si Si O O Si O O Si O Hf Hf O O O O O O O O O O O O Hf O O Hf Hf O O O Hf Hf O O Hf O Hf Hf O Hf Hf Hf Hf O O Hf O Hf O O O O O O O O O O Hf O O O O Hf Hf Hf Hf O O O O Hf O Hf O O Hf O O O O O O O O In O In In In O O In O In O In O In", "tags": "01001111001000010100011011110001001000001110110010001011111100011010110121211222221112211222122211121112112111222212111121112122211212222221211111111111111111111111", "positions_angstrom": [[7.958, 3.794, 7.741], [6.224, 8.583, 10.097], [5.118, 6.359, 5.441], [9.864, 5.05, 6.19], [2.87, 9.738, 9.648], [0.684, 2.852, 9.691], [3.286, 5.048, 10.624], [6.087, 1.132, 12.329], [9.252, 0.925, 7.893], [0.346, 1.408, 5.76], [2.912, 4.342, 12.064], [6.62, 9.999, 7.755], [1.799, 3.466, 8.704], [5.679, 4.941, 7.53], [5.818, 0.955, 5.582], [0.904, 10.712, 14.502], [1.825, 1.175, 6.437], [7.494, 0.508, 11.786], [1.164, 7.209, 6.648], [4.845, 2.131, 6.133], [5.746, 4.946, 5.897], [6.659, 3.97, 9.806], [9.007, 3.848, 10.97], [1.703, 10.051, 6.443], [6.011, 9.485, 15.866], [4.669, 5.769, 10.469], [9.935, 6.585, 15.904], [7.082, 5.377, 12.087], [5.318, 7.782, 7.771], [0.31, 5.913, 7.222], [3.46, 8.271, 6.096], [0.119, 9.488, 13.849], [8.858, 8.914, 8.922], [5.643, 9.071, 8.704], [2.6, 8.757, 10.957], [2.117, 8.838, 8.522], [7.311, 4.863, 5.433], [4.976, 3.59, 5.381], [1.847, 2.175, 7.725], [2.095, 8.552, 6.923], [9.309, 7.434, 9.506], [8.913, 6.931, 14.617], [7.682, 0.529, 10.147], [9.296, 1.217, 6.263], [2.229, 0.402, 13.409], [3.14, 3.858, 9.487], [4.357, 10.012, 9.022], [9.771, 6.56, 8.248], [8.186, 6.37, 10.113], [6.4, 3.652, 8.214], [5.002, 7.804, 6.171], [8.697, 2.614, 5.687], [0.017, 7.703, 10.587], [8.28, 0.032, 5.714], [10.241, 0.289, 10.128], [0.542, 2.089, 11.935], [2.068, 6.137, 10.367], [8.91, 0.02, 9.212], [9.537, 2.874, 12.189], [1.69, 10.446, 15.912], [6.719, 10.214, 6.118], [3.318, 1.574, 5.859], [5.481, 2.404, 7.643], [2.268, 0.692, 10.177], [0.814, 1.422, 10.428], [8.514, 4.124, 6.245], [6.181, 7.982, 15.378], [6.064, 8.851, 5.493], [7.753, 4.849, 10.674], [7.775, 9.549, 12.423], [1.253, 4.799, 7.955], [1.532, 7.448, 11.136], [6.529, 2.814, 21.502], [2.057, 8.547, 16.745], [7.994, 2.811, 22.895], [3.202, 4.504, 18.14], [0.359, 7.867, 16.124], [1.276, 6.314, 21.506], [1.277, 9.818, 21.502], [1.279, 2.817, 21.512], [9.252, 9.827, 21.305], [4.04, 8.068, 23.261], [10.026, 10.157, 17.49], [10.383, 1.448, 14.722], [7.587, 9.979, 15.619], [6.846, 4.559, 23.324], [4.004, 9.828, 21.306], [5.76, 1.583, 14.26], [5.212, 1.056, 19.649], [4.039, 4.566, 23.272], [5.416, 8.062, 21.796], [7.999, 6.311, 22.894], [1.639, 7.276, 12.738], [1.602, 8.066, 23.314], [9.255, 2.815, 21.313], [5.41, 1.064, 21.794], [9.129, 2.903, 19.24], [3.347, 5.362, 15.244], [10.492, 8.012, 19.608], [10.66, 1.067, 21.797], [3.348, 7.198, 17.498], [10.409, 3.35, 15.496], [4.294, 6.157, 18.995], [6.852, 8.062, 23.32], [4.77, 6.669, 15.815], [9.083, 9.748, 19.23], [7.999, 9.815, 22.891], [4.275, 2.834, 19.141], [10.54, 1.103, 19.649], [7.964, 8.128, 19.112], [2.749, 6.314, 22.891], [6.526, 9.813, 21.506], [2.747, 2.815, 22.9], [9.286, 4.566, 23.268], [2.676, 1.76, 18.92], [1.595, 1.064, 23.324], [6.026, 5.15, 15.044], [8.588, 4.223, 15.746], [1.634, 3.577, 14.326], [10.176, 4.604, 19.647], [9.286, 1.063, 23.27], [1.634, 2.625, 16.618], [5.22, 4.54, 19.758], [9.193, 6.565, 19.223], [6.843, 1.064, 23.32], [4.924, 2.858, 17.14], [4.037, 1.067, 23.268], [1.598, 4.568, 23.326], [10.664, 8.067, 21.792], [1.163, 1.035, 17.89], [4.325, 9.854, 19.073], [10.663, 4.563, 21.8], [2.445, 9.772, 18.319], [9.253, 6.317, 21.308], [9.291, 8.068, 23.262], [4.006, 6.312, 21.308], [2.748, 9.818, 22.89], [4.004, 2.819, 21.314], [5.411, 4.56, 21.8], [7.068, 2.121, 15.571], [6.528, 6.31, 21.509], [3.266, 3.638, 16.274], [4.952, 8.056, 19.648], [4.136, 2.616, 14.405], [5.098, 10.304, 14.745], [4.701, 7.614, 13.012], [7.642, 3.918, 18.626], [9.209, 6.264, 17.277], [5.615, 5.953, 17.506], [0.448, 5.416, 15.396], [8.701, 8.952, 14.142], [9.59, 3.854, 13.445], [7.838, 5.154, 14.059], [5.821, 7.124, 11.44], [3.378, 9.069, 13.382], [5.368, 9.761, 17.308], [8.562, 1.616, 12.362], [1.918, 5.56, 13.792], [3.246, 8.164, 15.203], [2.605, 2.46, 12.981], [9.867, 2.423, 17.341], [8.396, 0.999, 16.78], [8.004, 0.941, 18.838], [6.731, 4.125, 16.828]]}, "run_times": ["melt and quench of 2 cells with the learned potential PET-MAD, 64 runs (164 atoms): 2,241 to 4,167 s each on 4 vCPUs (AMD EPYC, Intel Xeon).", "r²SCAN relaxation, 127 runs (164 atoms): 98 to 1,196 s each on 16 vCPUs (AMD EPYC, Intel Xeon).", "HSE06 single point, 4 runs (164 atoms): 420 to 508 s each on 16 vCPUs (AMD EPYC)."]}